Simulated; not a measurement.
{"formula": "Sc3NiGa3Sn2", "space_group": "P-62m", "property": "plasma frequency and Fermi velocity", "method": {"name": "r²SCAN", "program": "The DFT code and BoltzTraP2 26.3.1", "known_error": "In our tests on 28 metals, its plasma frequencies missed the measured ones by 13% in the median and were mostly too high, most of all in the magnets Fe and FeSn, at 1.7 and 2.6 times the measured."}, "notes": ["BoltzTraP2 interpolated the bands from 126 irreducible k-points. The sums over the Fermi surface are at 300 K, without spin–orbit coupling. The plasma frequency is Drude's, unscreened. All electrons are taken to have one mean free path λ, which isn't calculated. Correlations that make electrons heavier are left out."], "structure": {"cell": {"a": 7.015, "c": 4.033}, "sites": [["Sc", "3f", 0.3718, 0, 0], ["Ni", "1a", 0, 0, 0], ["Ga", "3g", 0.7772, 0, 0.5], ["Sn", "2d", "1/3", "2/3", 0.5]], "relaxed_in": "r²SCAN", "starting_structure": "a calculated one from the Alexandria database"}, "values": {"plasma_frequency_eV": 3.51, "rms_fermi_velocity_1e5_m_per_s": 3.87, "resistivity_times_mean_free_path_1e-16_ohm_m2": 17.0, "lowest_plasma_frequency_eV": 3.02, "highest_plasma_frequency_eV": 3.73, "resistivity_times_mean_free_path_along_best_axis_1e-16_ohm_m2": 15.5, "resistivity_times_mean_free_path_along_worst_axis_1e-16_ohm_m2": 21.2}, "ground_state": {"method": "r²SCAN", "program": "dft", "energy_above_hull_meV_per_atom": 79, "magnetic_order": "none"}, "notes_on_the_results": {"notes": ["The plasma frequency is 3.73 eV in the ab plane and 3.02 along c, with a root mean square of 3.51. On their own k-mesh, these sums have 0.60 states per eV and atom at the Fermi level.", "The resistivity times λ is 15.5 × 10⁻¹⁶ Ω m² in the ab plane and 21.2 along c, with a harmonic mean of 17.0."]}, "run_times": {"this_property": ["r²SCAN single point with band energies (9 atoms, 360 k-points, bands at 56 k-points): 38 s on 4 vCPUs (Intel Xeon).", "r²SCAN single point with band energies, 2 runs (9 atoms, 360 k-points): 11 s (bands at 126 k-points) and 33 s (bands at 320 k-points) on 16 vCPUs (Intel Xeon).", "BoltzTraP2, band interpolation and Boltzmann transport, 2 runs (9 atoms, 4 bands): 4 s (56 irreducible k-points) and 5 s (126 irreducible k-points) on 4 vCPUs (AMD EPYC).", "Together these used 15 vCPU-minutes."]}}